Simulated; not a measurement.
{"formula": "Zn2OF2", "space_group": "Ibam", "property": "phonon spectrum", "method": {"name": "harmonic phonons by finite displacements in r²SCAN", "program": "Our DFT code for the forces and phonopy 4.13 for the interpolation, with our own scripts for the force constants and sums", "known_error": "In our tests of r²SCAN, 11 of 136 crystals with a measured structure had an imaginary mode, and in 7 crystals whose lowest mode was at 20i to 73i cm⁻¹, VASP's lay within 9 cm⁻¹ of it."}, "notes": ["The force constants are from frozen waves at 5 distinct wavevectors, on a superlattice that is at least 10 Å across.", "The LO–TO splitting is from Born charges and ε∞ found by perturbation theory in our DFT code with r²SCAN.", "The zone's boundary is listed only where a wave doubles the cell.", "The dispersion's lines are in the reciprocal axes of the conventional cell, and run from Γ up to the wave that doubles the primitive cell. A point with * is interpolated, which is least sure for the lowest branches, and can make a real mode imaginary. At ζ = 0 the longitudinal modes have their shift for that direction. A mode with * that lies below the lowest calculated one may be the interpolation's own error.", "A negative frequency is an imaginary one.", "Wavevectors q are in the reciprocal axes of the conventional cell. After ≡ comes the shortest equivalent one.", "The remaining notes are on the crystal's structure and ground state.", "The gap of an oxide of Zn, Cd, In or tetravalent Sn in r²SCAN is often half the real one."], "caution": "Some of these results are doubtful; see the notes after them.", "values": {"has_imaginary_modes": true, "most_imaginary_frequency_cm-1": -43, "most_imaginary_at": "Γ", "highest_frequency_cm-1": 695, "optical_frequencies_at_gamma_cm-1": [-43, 85, 92, 114, 122, 138, 149, 180, 191, 194, 210, 228, 233, 240, 276, 303, 332, 393, 397, 417, 440, 440, 454, 470, 497, 511, 685], "frequencies_at_zone_boundary_cm-1": {"q = (1/2, 1/2, 0)": [28, 65, 66, 73, 85, 99, 99, 115, 119, 143, 171, 191, 197, 204, 234, 242, 267, 284, 285, 316, 390, 418, 433, 444, 445, 471, 495, 509, 542, 685], "q = (0, 0, 1) ≡ (0, 1, 0)": [46, 54, 79, 89, 100, 101, 114, 114, 127, 138, 151, 183, 186, 186, 245, 278, 279, 282, 302, 353, 361, 388, 408, 437, 440, 501, 502, 509, 514, 695], "q = (1/2, 0, 1/2)": [66, 66, 91, 91, 119, 119, 128, 128, 139, 139, 149, 149, 185, 185, 224, 224, 276, 276, 305, 305, 411, 411, 448, 448, 455, 455, 499, 499, 633, 633], "q = (0, 1/2, 1/2)": [66, 66, 79, 79, 124, 124, 131, 131, 143, 143, 155, 155, 195, 195, 238, 238, 287, 287, 312, 312, 379, 379, 443, 443, 459, 459, 485, 485, 646, 646]}, "dispersion_cm-1": {"(ζ, 0, 0)": {"ζ = 0": [-43, 0, 0, 0, 85, 92, 114, 122, 138, 170, 180, 191, 194, 210, 228, 233, 240, 281, 303, 332, 397, 417, 440, 441, 454, 456, 470, 511, 572, 685], "ζ = 1/2*": [35, 55, 63, 64, 85, 89, 102, 119, 134, 137, 166, 191, 193, 202, 230, 242, 264, 279, 297, 316, 391, 417, 441, 443, 445, 472, 483, 509, 551, 684], "ζ = 1": [46, 54, 79, 89, 100, 101, 114, 114, 127, 138, 151, 183, 186, 186, 245, 278, 279, 282, 302, 353, 361, 388, 408, 437, 440, 501, 502, 509, 514, 695]}, "(0, ζ, 0)": {"ζ = 0": [-43, 0, 0, 0, 85, 92, 114, 122, 138, 149, 182, 191, 194, 210, 228, 240, 276, 303, 332, 352, 393, 397, 417, 441, 442, 470, 497, 511, 525, 685], "ζ = 1/3*": [-47, 33, 37, 61, 88, 98, 110, 124, 136, 144, 178, 185, 194, 203, 239, 250, 267, 302, 323, 352, 392, 396, 397, 440, 462, 463, 502, 510, 522, 687], "ζ = 1/2*": [-42, 44, 54, 88, 88, 101, 109, 124, 134, 135, 175, 183, 192, 196, 249, 258, 259, 302, 314, 352, 378, 393, 401, 440, 454, 474, 506, 510, 519, 690], "ζ = 1": [46, 54, 79, 89, 100, 101, 114, 114, 127, 138, 151, 183, 186, 186, 245, 278, 279, 282, 302, 353, 361, 388, 408, 437, 440, 501, 502, 509, 514, 695]}, "(0, 0, ζ)": {"ζ = 0": [-43, 0, 0, 0, 92, 114, 122, 138, 149, 180, 182, 191, 194, 210, 228, 233, 240, 276, 303, 332, 393, 397, 417, 440, 441, 454, 470, 497, 628, 685], "ζ = 1/2*": [40, 69, 100, 103, 103, 109, 125, 130, 132, 139, 164, 169, 180, 210, 241, 242, 263, 279, 320, 320, 366, 414, 416, 438, 451, 480, 480, 489, 629, 668], "ζ = 1": [46, 54, 79, 89, 100, 101, 114, 114, 127, 138, 151, 183, 186, 186, 245, 278, 279, 282, 302, 353, 361, 388, 408, 437, 440, 501, 502, 509, 514, 695]}}, "density_of_states": {"bin_width_cm-1": 40, "percent_of_modes": [1, 8, 15, 11, 9, 7, 6, 8, 1, 4, 6, 11, 5, 2, 1, 1, 2, 1], "percent_imaginary": 0.3}, "mean_frequency_cm-1": null, "zero_point_energy_meV_per_atom": null, "vibrational_entropy_J_per_K_mol_atoms": null, "isochoric_heat_capacity_J_per_K_mol_atoms": null}, "structure": {"cell": {"a": 5.126, "b": 8.103, "c": 5.673}, "sites": [["Zn", "8j", 0.2057, 0.104, 0], ["O", "4a", 0, 0, 0.25], ["F", "8j", 0.0707, 0.3395, 0]], "relaxed_in": "r²SCAN", "starting_structure": "a calculated one from the Open Quantum Materials Database"}, "ground_state": {"method": "r²SCAN", "program": "our DFT code", "energy_above_hull_meV_per_atom": 85, "magnetic_order": "none"}, "notes_on_the_results": {"notes": ["There are imaginary modes at 1 of the 5 wavevectors that were calculated. The lowest calculated mode is 43i cm⁻¹ at Γ. It has 83% of its kinetic energy on F and 14% on Zn, and moves the atoms mostly along c. F moves furthest. So the crystal would distort at 0 K, unless zero-point motion prevents it. Heat can make such a structure stable, which harmonic phonons can't show.", "The optical frequencies at Γ are without the shift of the longitudinal modes, which takes none above the highest.", "The sums over the modes don't count as values, since they need every mode to be real. With every imaginary mode, which is 0.3% of all, taken as a real one of the same size, the sums over the zone give a mean frequency of 273 cm⁻¹, a zero-point energy of 50.8 meV per atom, and at 298 K an entropy of 26.0 and a heat capacity of 21.0 J/(K·mol of atoms). The lowest gap in the spectrum runs from 353 to 361 cm⁻¹."]}, "run_times": {"this_property": ["Our DFT code, r²SCAN single point, 11 runs (10 atoms, 6×6×6 k-mesh): 10 to 44 s each on 4 vCPUs (Intel Xeon), summing to 6.0 min.", "Our DFT code, r²SCAN single point, 31 runs (20 atoms, 108 k-points): 8 to 26 s each on 16 vCPUs, summing to 8.1 min.", "Our DFT code, r²SCAN DFPT permittivity and Born charges with their ground state (10 atoms, 128 k-points, further k-points of its own for the field's response): 38 s on 16 vCPUs (Intel Xeon).", "phonopy, phonon spectrum and thermal properties from given force constants (10 atoms): 4 s on 4 vCPUs (AMD EPYC).", "phonopy, phonon density of states from given force constants (10 atoms): 2 s on 4 vCPUs (AMD EPYC).", "phonopy, phonon dispersion from given force constants (10 atoms): 1 s on 4 vCPUs (AMD EPYC).", "Together these used 2.7 vCPU-hours."]}}